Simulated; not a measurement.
{"formula": "GeNTe", "space_group": "Cm", "property": "spin–orbit splittings at the band edges", "method": {"name": "r²SCAN with spin–orbit coupling", "program": "dft", "known_error": "In our tests on 11 semiconductors with no atom heavier than tellurium, r²SCAN's split-off energies were typically 5% under the measured ones (in Carrier and Wei, arXiv:cond-mat/0403409), while its gaps are usually too narrow, and its spin splittings have had only one test against measurement (Sakano et al., arXiv:1205.3005)."}, "notes": ["The bands, and so the gap, were made self-consistent with spin–orbit coupling, with no atom moved.", "Coordinates of k are in the reciprocal axes of the conventional cell.", "The remaining notes are on the crystal's structure and ground state.", "The gap in r²SCAN+rVV10 is typically 20 to 30% too narrow, by our tests.", "With spin–orbit coupling a gap in r²SCAN+rVV10 is usually too narrow, so it needn't be nearer the real one than the gap without."], "caution": "The crystal's structure or ground state is in some doubt; see the notes after the results.", "values": {"r²SCAN_gap_without_the_coupling_eV": 1.28, "r²SCAN_gap_with_the_coupling_eV": 1.17, "valence_top_at": "Γ", "conduction_bottom_at": "near k = (0.33, 0.33, −0.08)", "valence_spin_splitting_meV": 0, "valence_spin_splitting_coefficient_α_eV_Å": 0.07, "conduction_spin_splitting_meV": 3}, "structure": {"cell": {"a": 6.757, "b": 3.906, "c": 13.755, "beta": 102.29}, "sites": [["Ge", "2a", 0, 0, 0], ["Ge", "2a", 0.121, 0, 0.5096], ["N", "2a", 0.481, 0, 0.2263], ["N", "2a", 0.6255, 0, 0.2804], ["Te", "2a", 0.2836, 0, 0.8852], ["Te", "2a", 0.5042, 0, 0.6245]], "relaxed_in": "r²SCAN+rVV10", "starting_structure": "a calculated one from the Alexandria database"}, "ground_state": {"method": "r²SCAN+rVV10", "program": "dft", "energy_above_hull_meV_per_atom": 173, "magnetic_order": "none"}, "notes_on_the_results": {"notes": ["Without the coupling, neither edge is a threefold level that lies clear of the other bands, so no split-off energy is given.", "Spins at the valence edge: the band's two branches lie within 1 meV of each other. Near Γ they part by 2αk, with a linear coefficient α of 0.07 eV Å roughly across [2 0 3] and next to nothing along it. The spins circle round the point at right angles to k, in Rashba's pattern. Their component along any one axis makes up at most 54% of their squared length, with each direction of k weighted by its splitting squared. Rashba's pattern makes up 99% of the spins' squared length, with the same weights.", "Spins at the conduction edge: the band's two branches lie 2.9 meV apart. The edge is a valley away from the k-points at which time reversal makes them meet, so it has no linear coefficient. Of such points the band comes nearest to the edge at the zone-boundary point k = (0.5, 0.5, 0), 372 meV higher, near which its branches part by 2αk, with α of 0.23 eV Å along [1 −1 0], 0.06 roughly along [1 0 3], and next to nothing at right angles to both.", "The remaining notes are on the crystal's structure and ground state.", "The crystal's relaxation moved far from the starting structure."]}, "run_times": {"this_property": ["r²SCAN single point, 2 runs (6 atoms): 6 s (64 k-points) and 16 s (240 k-points) on 4 vCPUs (AMD EPYC).", "r²SCAN single point with band energies, 3 runs (6 atoms, 64 k-points): from 8 s (bands at 15 k-points) to 16 s (bands at 103 k-points) on 4 vCPUs (AMD EPYC), summing to 33 s.", "r²SCAN+SOC single point with band energies (6 atoms, 64 k-points, with a search for the band edges over many further k-points): 23 s on 16 vCPUs (AMD EPYC).", "Together these used 9.8 vCPU-minutes."]}}